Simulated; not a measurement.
{"material": "amorphous Ti₀.₆Ca₀.₄O₁.₆ on monolayer WSe₂", "family": "amorphous insulators on monolayer channels", "design": {"channel": "WSe2", "host": "Ti", "guest": "Ca", "share": 0.4, "nitrogen": 0}, "what": "one periodic stack of amorphous Ti₀.₆Ca₀.₄O₁.₆ and monolayer WSe₂, with two interfaces", "formula": "Ca20Ti30W12H8O84Se24", "method": "A stack is periodic, with one perfect trigonal prismatic sheet of 12 formula units between the two faces of a film of the insulator. The film was melted and quenched alone by the learned potential PET-MAD, with every mass set to 25 u, and four hydrogens on each face, which extra anions balance (two H₂O in an oxide). Restraints kept it within 21 Å, the anions apart, and each hydrogen on an anion near its face. That potential, with D3's dispersion, laid the sheet on the film and set the stack's height. Then r²SCAN+rVV10 relaxed its atoms for up to about eight steps at Γ, and r²SCAN at one other k-point lined up the sheet and the film's middle by the potentials at their atoms. The insulator's edges are medians over 6 cells of the glass alone, which PET-MAD quenched and r²SCAN relaxed. They are from PBE0 with 1/ε∞ of exact exchange, in one snapshot of PET-MAD's zero-point and 300 K vibrations. The sheet is cut from the 2H crystal, as r²SCAN+rVV10 relaxes that. Its edges are the free sheet's in HSE06, each moved as spin–orbit coupling moves r²SCAN's. The code is our DFT code, but for the crystal, the spin–orbit shifts and the glass's ε∞, which are VASP's.", "check_against_measurements": {"summary": "This method failed its check, against 20 barriers for holes by photoemission on MoS₂ and WS₂ of one or more layers. A change of insulator was 1.31 eV off (root mean square), where 0.5 was allowed and predicting no change gives 1.28. The values were 1.0 eV off, and the worst, one each of TiO₂ and ZnO, 2.5 eV. Three changes of channel on silica were 0.95 eV off, against 0.57. Six conduction edges by internal photoemission were from 0.4 eV too low to 1.4 eV too high. These figures are from before hydrogen was tethered to the anions in the melt. The channel's gap, which the barrier for electrons subtracts, is unchecked, as are the density, the permittivity and the bonds.", "properties": {}}, "caveats": ["The barriers rest on the dipoles of the film's faces, which the potential and the assumed amount of hydrogen set, and the standard errors leave that out. The potential feels no long-range field, and nothing keeps a film unpolarised. So a stack's barriers are for the film's middle, between faces whose own can differ by 2 eV. An insulator that is grown on a sheet may meet it quite differently, and its screening of the sheet's gap isn't included.", "A stack has a gap if r²SCAN gives it over 0.3 eV at its one k-point. The others are averaged in, and the mean is unsound if they are the majority.", "By our own rule, a cell is partly crystallised if its cations' strongest Bragg peak is over half a perfect crystal's. Glassy ones have 0.15 to 0.4 of it, and some lie between.", "The hybrid's gaps of these glasses can miss those of real films by about 2 eV either way. Silica's is 9.9 eV against a measured 8.9 (Afanas'ev and Stesmans, 2000).", "The quick quench leaves defects in some films, such as molecules of water, or silicon with under four anions."], "this_stack": {"electron_barrier_ev": 1.169, "hole_barrier_ev": 2.556, "r2scan_gap_at_one_k_point_ev": 2.193}, "mean_of_all_stacks": {"electron_barrier_ev": 1.178, "hole_barrier_ev": 2.547, "percent_with_a_gap": 100.0}, "partly_crystallised": false, "strongest_bragg_peak_of_the_cations": 0.331, "closest_pair_across_without_hydrogen": {"atoms": "Se–O", "angstrom": 2.66}, "hydrogens_on_no_anion": 0, "quench_ps": 14.4, "structure_from_learned_potential": {"lattice_angstrom": [[11.424, 0.0, 0.0], [-5.712, 9.894, 0.0], [0.0, 0.0, 24.551]], "sites_fractional": [["W", 0.1656, 0.6831, 0.0512], ["Se", 0.8335, 0.3492, 0.9849], ["Se", 0.833, 0.351, 0.1182], ["W", 0.3313, 0.0147, 0.0519], ["Se", 0.9995, 0.6833, 0.9828], ["Se", 0.9982, 0.684, 0.1187], ["W", 0.1668, 0.1832, 0.0512], ["Se", 0.8338, 0.8517, 0.982], ["Se", 0.8295, 0.8478, 0.1162], ["W", 0.3323, 0.5163, 0.0504], ["Se", 0.0008, 0.1836, 0.9836], ["Se", 0.9987, 0.1812, 0.1189], ["W", 0.4979, 0.8489, 0.0503], ["Se", 0.1649, 0.5159, 0.9832], ["Se", 0.167, 0.5169, 0.1188], ["W", 0.4988, 0.3507, 0.051], ["Se", 0.1677, 0.0173, 0.983], ["Se", 0.1648, 0.0155, 0.119], ["W", 0.6635, 0.6831, 0.0483], ["Se", 0.3327, 0.3492, 0.9831], ["Se", 0.3332, 0.3508, 0.1189], ["W", 0.8318, 0.0172, 0.0505], ["Se", 0.4964, 0.6827, 0.9812], ["Se", 0.4996, 0.683, 0.1175], ["W", 0.6652, 0.1813, 0.0521], ["Se", 0.3313, 0.8493, 0.9833], ["Se", 0.3323, 0.8486, 0.119], ["W", 0.8321, 0.5182, 0.0507], ["Se", 0.4982, 0.181, 0.9858], ["Se", 0.4989, 0.1839, 0.1196], ["W", 0.0002, 0.8505, 0.0504], ["Se", 0.665, 0.5143, 0.982], ["Se", 0.6653, 0.5209, 0.1164], ["W", 0.0011, 0.3495, 0.0517], ["Se", 0.6651, 0.0168, 0.9831], ["Se", 0.6642, 0.0144, 0.1185], ["O", 0.344, 0.8846, 0.3979], ["O", 0.7504, 0.6631, 0.6085], ["Ti", 0.8667, 0.5455, 0.3663], ["O", 0.6138, 0.3122, 0.3061], ["Ti", 0.2091, 0.2073, 0.4168], ["Ti", 0.4266, 0.7937, 0.3876], ["Ti", 0.5747, 0.8099, 0.77], ["O", 0.2273, 0.9717, 0.5842], ["O", 0.2001, 0.2749, 0.5708], ["Ca", 0.6429, 0.7709, 0.4872], ["Ti", 0.4048, 0.3392, 0.7047], ["Ca", 0.3187, 0.7952, 0.7862], ["O", 0.7805, 0.8626, 0.6663], ["O", 0.0089, 0.0278, 0.5722], ["Ca", 0.9466, 0.4489, 0.5944], ["O", 0.3093, 0.1457, 0.2928], ["Ti", 0.4435, 0.2635, 0.3316], ["Ca", 0.0304, 0.117, 0.8275], ["O", 0.8216, 0.9321, 0.4233], ["O", 0.1814, 0.4711, 0.7439], ["Ca", 0.5901, 0.3563, 0.4577], ["O", 0.2059, 0.5145, 0.2612], ["O", 0.5711, 0.8815, 0.3398], ["Ti", 0.613, 0.3372, 0.8393], ["O", 0.1239, 0.7891, 0.7559], ["O", 0.841, 0.6269, 0.7428], ["Ti", 0.8065, 0.8551, 0.237], ["O", 0.9781, 0.3314, 0.4229], ["Ti", 0.5677, 0.2338, 0.5744], ["Ca", 0.7768, 0.3363, 0.2463], ["O", 0.7259, 0.1168, 0.4068], ["Ca", 0.0928, 0.4616, 0.3495], ["O", 0.6768, 0.5167, 0.8475], ["O", 0.8044, 0.8724, 0.3127], ["O", 0.2003, 0.249, 0.7152], ["O", 0.0293, 0.8155, 0.6554], ["O", 0.4362, 0.7535, 0.4642], ["O", 0.8999, 0.7921, 0.8521], ["Ti", 0.8598, 0.007, 0.7129], ["Ca", 0.0022, 0.938, 0.4702], ["O", 0.6929, 0.9755, 0.7345], ["O", 0.4601, 0.7381, 0.712], ["Ca", 0.4146, 0.4499, 0.565], ["O", 0.0896, 0.3778, 0.637], ["O", 0.1775, 0.3506, 0.8421], ["O", 0.4002, 0.6357, 0.8201], ["O", 0.9445, 0.2104, 0.7571], ["O", 0.363, 0.1613, 0.6884], ["O", 0.8353, 0.7801, 0.5219], ["O", 0.1937, 0.06, 0.8117], ["Ti", 0.7613, 0.4039, 0.7243], ["O", 0.4948, 0.1573, 0.3855], ["O", 0.9578, 0.9703, 0.7557], ["Ca", 0.5797, 0.9179, 0.6467], ["O", 0.9875, 0.6587, 0.5612], ["Ti", 0.3604, 0.1054, 0.832], ["O", 0.4192, 0.4054, 0.7745], ["O", 0.401, 0.3124, 0.4057], ["O", 0.3304, 0.9467, 0.8541], ["O", 0.1567, 0.8868, 0.2793], ["O", 0.6706, 0.7213, 0.7774], ["O", 0.9103, 0.124, 0.3377], ["Ti", 0.7253, 0.0042, 0.3066], ["O", 0.8771, 0.1759, 0.8593], ["O", 0.6889, 0.4485, 0.2155], ["Ti", 0.783, 0.6707, 0.8087], ["O", 0.7401, 0.9729, 0.2345], ["Ca", 0.6974, 0.1256, 0.7987], ["O", 0.2434, 0.1137, 0.4893], ["O", 0.0399, 0.6086, 0.4013], ["Ti", 0.027, 0.2045, 0.5899], ["O", 0.7226, 0.404, 0.5731], ["O", 0.4705, 0.4325, 0.3013], ["O", 0.1178, 0.8215, 0.4707], ["O", 0.5514, 0.1062, 0.625], ["O", 0.9156, 0.7488, 0.3967], ["O", 0.6772, 0.6761, 0.2307], ["O", 0.7009, 0.2264, 0.7103], ["Ca", 0.1416, 0.8442, 0.373], ["O", 0.7493, 0.3818, 0.3976], ["Ti", 0.885, 0.1226, 0.4098], ["Ti", 0.2316, 0.124, 0.5602], ["O", 0.545, 0.1675, 0.5088], ["O", 0.7576, 0.6037, 0.3269], ["Ca", 0.405, 0.5029, 0.3769], ["O", 0.1292, 0.6284, 0.8467], ["Ca", 0.6579, 0.6283, 0.689], ["Ca", 0.996, 0.3965, 0.8228], ["Ti", 0.3014, 0.6432, 0.5137], ["Ti", 0.144, 0.784, 0.5941], ["O", 0.6138, 0.6677, 0.4045], ["Ti", 0.7762, 0.7678, 0.3747], ["Ti", 0.6591, 0.2131, 0.3632], ["O", 0.1839, 0.3033, 0.3649], ["O", 0.9826, 0.9379, 0.2291], ["O", 0.2637, 0.4618, 0.4775], ["Ti", 0.0758, 0.3559, 0.4817], ["Ti", 0.8294, 0.8575, 0.5904], ["O", 0.7878, 0.3823, 0.7967], ["Ca", 0.1022, 0.8207, 0.8498], ["O", 0.7038, 0.1504, 0.2976], ["Ti", 0.016, 0.6886, 0.7013], ["O", 0.0972, 0.5341, 0.5067], ["Ti", 0.2955, 0.4541, 0.7947], ["O", 0.5427, 0.8969, 0.8207], ["O", 0.9514, 0.1342, 0.6586], ["O", 0.4253, 0.4715, 0.6599], ["O", 0.5139, 0.1926, 0.785], ["O", 0.157, 0.6853, 0.651], ["Ti", 0.0751, 0.2983, 0.7056], ["Ca", 0.2891, 0.5829, 0.659], ["O", 0.9194, 0.4841, 0.3105], ["Ca", 0.3499, 0.9684, 0.4841], ["Ca", 0.1533, 0.0014, 0.7181], ["Ti", 0.7658, 0.5893, 0.5432], ["Ti", 0.5082, 0.1317, 0.6991], ["O", 0.9528, 0.2701, 0.5428], ["Ti", 0.6406, 0.5198, 0.2675], ["O", 0.4354, 0.966, 0.7188], ["O", 0.2723, 0.7778, 0.546], ["O", 0.3138, 0.6343, 0.3576], ["O", 0.4506, 0.2557, 0.876], ["O", 0.1316, 0.0437, 0.3867], ["O", 0.05, 0.1754, 0.4609], ["O", 0.6011, 0.5312, 0.5135], ["O", 0.7011, 0.8906, 0.5702], ["Ti", 0.0211, 0.6415, 0.4765], ["Ca", 0.089, 0.0964, 0.3015], ["O", 0.383, 0.628, 0.5718], ["O", 0.5996, 0.3967, 0.7029], ["O", 0.4148, 0.2513, 0.578], ["O", 0.6762, 0.2416, 0.8808], ["O", 0.9174, 0.4917, 0.6849], ["O", 0.8382, 0.5547, 0.4768], ["H", 0.0883, 0.8848, 0.2538], ["H", 0.2121, 0.525, 0.2221], ["H", 0.2328, 0.9824, 0.2778], ["H", 0.2859, 0.5909, 0.2768], ["H", 0.8382, 0.165, 0.895], ["H", 0.1718, 0.6245, 0.8801], ["H", 0.4283, 0.661, 0.8573], ["H", 0.6106, 0.187, 0.9082]]}, "structure_after_r2scan": {"lattice_angstrom": [[11.424, 0.0, 0.0], [-5.712, 9.894, 0.0], [0.0, 0.0, 24.551]], "sites_fractional": [["W", 0.1899, 0.7223, 0.0542], ["Se", 0.8577, 0.3886, 0.9866], ["Se", 0.8574, 0.3904, 0.1218], ["W", 0.355, 0.0531, 0.0549], ["Se", 0.0238, 0.7227, 0.9857], ["Se", 0.0224, 0.7223, 0.122], ["W", 0.191, 0.2218, 0.0545], ["Se", 0.8574, 0.8907, 0.985], ["Se", 0.8524, 0.8856, 0.1199], ["W", 0.3573, 0.5548, 0.0536], ["Se", 0.0251, 0.2225, 0.9866], ["Se", 0.0234, 0.2209, 0.1227], ["W", 0.5225, 0.8881, 0.0536], ["Se", 0.1897, 0.5547, 0.9864], ["Se", 0.1913, 0.5558, 0.1218], ["W", 0.5245, 0.3901, 0.0541], ["Se", 0.1904, 0.0552, 0.986], ["Se", 0.1885, 0.0538, 0.1229], ["W", 0.688, 0.7208, 0.0513], ["Se", 0.3572, 0.388, 0.9857], ["Se", 0.3582, 0.3894, 0.1226], ["W", 0.8563, 0.0562, 0.054], ["Se", 0.5205, 0.7214, 0.9844], ["Se", 0.5243, 0.7218, 0.1211], ["W", 0.69, 0.2215, 0.0546], ["Se", 0.3558, 0.8884, 0.9859], ["Se", 0.3567, 0.8873, 0.1227], ["W", 0.8558, 0.5564, 0.0534], ["Se", 0.5215, 0.2202, 0.9887], ["Se", 0.5225, 0.2219, 0.1226], ["W", 0.0232, 0.8889, 0.0538], ["Se", 0.6894, 0.5535, 0.984], ["Se", 0.6906, 0.5591, 0.1204], ["W", 0.0241, 0.3881, 0.0545], ["Se", 0.6897, 0.0554, 0.9859], ["Se", 0.6888, 0.0546, 0.122], ["O", 0.3275, 0.8676, 0.3987], ["O", 0.7428, 0.6554, 0.6084], ["Ti", 0.8544, 0.5307, 0.3654], ["O", 0.6001, 0.3, 0.3046], ["Ti", 0.1951, 0.1933, 0.4149], ["Ti", 0.4078, 0.776, 0.3848], ["Ti", 0.5756, 0.8074, 0.7654], ["O", 0.2256, 0.9592, 0.5782], ["O", 0.2014, 0.2688, 0.5684], ["Ca", 0.629, 0.7489, 0.4872], ["Ti", 0.42, 0.3422, 0.7113], ["Ca", 0.3162, 0.7883, 0.789], ["O", 0.7925, 0.8722, 0.6635], ["O", 0.0065, 0.0185, 0.5701], ["Ca", 0.941, 0.4359, 0.5933], ["O", 0.2971, 0.1353, 0.2896], ["Ti", 0.429, 0.2505, 0.3298], ["Ca", 0.0328, 0.1179, 0.8294], ["O", 0.8051, 0.9125, 0.4225], ["O", 0.1735, 0.4741, 0.7438], ["Ca", 0.575, 0.3452, 0.4566], ["O", 0.1811, 0.4672, 0.2615], ["O", 0.5487, 0.8668, 0.3363], ["Ti", 0.6168, 0.3374, 0.8388], ["O", 0.126, 0.7908, 0.7552], ["O", 0.8448, 0.6283, 0.7438], ["Ti", 0.794, 0.8409, 0.2387], ["O", 0.9535, 0.3073, 0.423], ["Ti", 0.5626, 0.2193, 0.5721], ["Ca", 0.7619, 0.3239, 0.2445], ["O", 0.7062, 0.0951, 0.4027], ["Ca", 0.076, 0.4415, 0.3506], ["O", 0.686, 0.5164, 0.8495], ["O", 0.7743, 0.8498, 0.3135], ["O", 0.2172, 0.2762, 0.7343], ["O", 0.0296, 0.8134, 0.6547], ["O", 0.4222, 0.7267, 0.4594], ["O", 0.9006, 0.7923, 0.8531], ["Ti", 0.8693, 0.0122, 0.7132], ["Ca", 0.9915, 0.9244, 0.4678], ["O", 0.6966, 0.9758, 0.7315], ["O", 0.4803, 0.737, 0.7015], ["Ca", 0.4215, 0.4393, 0.5739], ["O", 0.084, 0.3682, 0.6375], ["O", 0.1794, 0.3506, 0.8416], ["O", 0.396, 0.6298, 0.807], ["O", 0.9374, 0.2073, 0.7518], ["O", 0.3595, 0.1602, 0.692], ["O", 0.8293, 0.7661, 0.5205], ["O", 0.1948, 0.0592, 0.8124], ["Ti", 0.7633, 0.3997, 0.7225], ["O", 0.4789, 0.143, 0.383], ["O", 0.9521, 0.9665, 0.7599], ["Ca", 0.5911, 0.9173, 0.6438], ["O", 0.9785, 0.6445, 0.5621], ["Ti", 0.3634, 0.1047, 0.8317], ["O", 0.441, 0.4106, 0.7806], ["O", 0.3865, 0.2982, 0.4047], ["O", 0.3326, 0.9454, 0.8537], ["O", 0.1528, 0.8647, 0.2762], ["O", 0.6733, 0.7227, 0.7778], ["O", 0.8939, 0.1049, 0.3362], ["Ti", 0.7075, 0.9897, 0.3054], ["O", 0.8797, 0.1804, 0.8566], ["O", 0.6646, 0.4284, 0.2133], ["Ti", 0.7852, 0.6705, 0.8094], ["O", 0.7305, 0.9606, 0.2336], ["Ca", 0.6961, 0.122, 0.7968], ["O", 0.2334, 0.1005, 0.486], ["O", 0.0269, 0.5913, 0.4013], ["Ti", 0.0336, 0.1971, 0.5922], ["O", 0.7156, 0.3908, 0.5739], ["O", 0.4571, 0.422, 0.3019], ["O", 0.1045, 0.8068, 0.4697], ["O", 0.5412, 0.0919, 0.6241], ["O", 0.9057, 0.7341, 0.3943], ["O", 0.6663, 0.6621, 0.2291], ["O", 0.6953, 0.2209, 0.7075], ["Ca", 0.1297, 0.8313, 0.3709], ["O", 0.734, 0.3673, 0.397], ["Ti", 0.8665, 0.1028, 0.4081], ["Ti", 0.2247, 0.111, 0.5569], ["O", 0.5402, 0.1545, 0.5063], ["O", 0.7464, 0.5879, 0.3251], ["Ca", 0.3901, 0.4896, 0.3788], ["O", 0.1273, 0.6316, 0.8483], ["Ca", 0.6589, 0.6341, 0.6898], ["Ca", 0.0004, 0.4028, 0.8214], ["Ti", 0.2853, 0.6176, 0.5092], ["Ti", 0.1389, 0.7721, 0.5918], ["O", 0.604, 0.6415, 0.406], ["Ti", 0.7623, 0.7494, 0.3747], ["Ti", 0.6443, 0.1999, 0.3615], ["O", 0.1685, 0.2886, 0.3628], ["O", 0.9717, 0.9214, 0.2359], ["O", 0.2409, 0.442, 0.4687], ["Ti", 0.0566, 0.3334, 0.4804], ["Ti", 0.8264, 0.8477, 0.5881], ["O", 0.7883, 0.3774, 0.7948], ["Ca", 0.1036, 0.8249, 0.8485], ["O", 0.6922, 0.1398, 0.2958], ["Ti", 0.0174, 0.6881, 0.7008], ["O", 0.0805, 0.5121, 0.5067], ["Ti", 0.2903, 0.4339, 0.7889], ["O", 0.5421, 0.8917, 0.8174], ["O", 0.0083, 0.1281, 0.6649], ["O", 0.4205, 0.4657, 0.6658], ["O", 0.5159, 0.1913, 0.7843], ["O", 0.1581, 0.683, 0.6505], ["Ti", 0.0803, 0.3025, 0.7076], ["Ca", 0.2896, 0.5827, 0.6575], ["O", 0.9055, 0.4667, 0.3098], ["Ca", 0.3371, 0.953, 0.4841], ["Ca", 0.1455, 0.0006, 0.7177], ["Ti", 0.7599, 0.5774, 0.5434], ["Ti", 0.5021, 0.1215, 0.6981], ["O", 0.9461, 0.2513, 0.5458], ["Ti", 0.6251, 0.5049, 0.2666], ["O", 0.4326, 0.9586, 0.7208], ["O", 0.258, 0.7553, 0.5419], ["O", 0.2961, 0.6166, 0.3541], ["O", 0.4556, 0.2513, 0.8766], ["O", 0.1196, 0.031, 0.3835], ["O", 0.0341, 0.1558, 0.4589], ["O", 0.5935, 0.5186, 0.5151], ["O", 0.6948, 0.8775, 0.5679], ["Ti", 0.0111, 0.6263, 0.4761], ["Ca", 0.0835, 0.0987, 0.2985], ["O", 0.3655, 0.5997, 0.5671], ["O", 0.6066, 0.4026, 0.7018], ["O", 0.41, 0.2364, 0.5752], ["O", 0.6827, 0.2454, 0.8816], ["O", 0.9188, 0.4899, 0.6834], ["O", 0.8285, 0.5408, 0.4769], ["H", 0.0805, 0.8684, 0.255], ["H", 0.1742, 0.497, 0.2255], ["H", 0.228, 0.9589, 0.2742], ["H", 0.2594, 0.5437, 0.2784], ["H", 0.8359, 0.1731, 0.8909], ["H", 0.1657, 0.627, 0.8827], ["H", 0.4301, 0.6497, 0.8439], ["H", 0.6185, 0.1997, 0.9106]]}, "definitions": "The barrier for holes is the channel's valence edge less the insulator's, and that for electrons is the insulator's conduction edge less the channel's. By our own rule, the glass's valence edge passes over one filled level for every 20 anions, which in oxides usually puts it 0.2 to 0.7 eV under the highest, and with nitrogen can put it further. Its conduction edge passes over up to as many empty levels that are spread over fewer than ten atoms.", "run_times": ["r²SCAN and HSE06 on the channel in our DFT code, 2 runs (3 to 12 atoms): 24 to 45 s each on 16 vCPUs (AMD EPYC, Intel Xeon).", "melt, quench and vibrations of the glass with PET-MAD, 6 runs (104 atoms): 1,650 to 1,858 s each on 4 vCPUs (AMD EPYC).", "r²SCAN relaxation of the glass in our DFT code, 6 runs (104 atoms): 216 to 1,390 s each on 16 vCPUs (AMD EPYC, Intel Xeon).", "levels of the glass in our DFT code, once with HSE06 and twice with dielectric-dependent PBE0, 6 runs (104 atoms): 281 to 527 s each on 16 vCPUs (AMD EPYC, Intel Xeon).", "melt and quench of the film with PET-MAD, 16 runs (142 atoms): 1,912 to 2,545 s each on 4 vCPUs (AMD EPYC).", "relaxation of the sheet on the film with PET-MAD and D3, 16 runs (178 atoms): 501 to 804 s each on 4 vCPUs (AMD EPYC).", "r²SCAN+rVV10 relaxation of the stack in our DFT code, 16 runs (178 atoms): 92 to 715 s each on 16 vCPUs (AMD EPYC, Intel Xeon)."]}